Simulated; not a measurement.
{"step": "Nb(CO)3* → Nb(CO)2* + CO*", "face": "NbSi₂(10-12)", "about": "Part of a network of reactions for the thermal atomic layer deposition of NbSi2 on itself. The slab was cut from the crystal at rev-vdW-DF2's lattice (a = 4.810, c = 6.607 Å), and is 7.6 Å thick, with its lowest 52% of atoms held and Si outermost. In rev-vdW-DF2 it had the lowest surface energy, by only 1 to 3%, of 24 endings of 6 low-index faces that aren't polar, each in its smallest cell, at chemical potentials midway between those of the film's equilibria with its two neighbouring solids. In rev-vdW-DF2's tests of this slab with Cl, CO and an adatom, a finer k-mesh than the energies' moved an energy of adsorption by up to 0.006 eV (0.5%), a wider cell (where the site was the same) by 0.01 eV (1.0%), and more held layers by 0.03 eV (2.5%), where the percentages are of those energies' mean size.", "method": "Plane-wave PAW DFT in our DFT code. rev-vdW-DF2 made the structures and vibrations, from starts that learned potentials proposed, and r²SCAN+rVV10, optB88-vdW and RPBE are single points on those structures. optB88-vdW is close kin to rev-vdW-DF2, so their agreement shows little, and RPBE has no dispersion, so it binds large fragments too weakly. A star marks what is adsorbed. Each fragment is alone in its cell on a clean face, where a film that grows is crowded and rough. Energies are electronic, with no zero-point energy unless they say so. The slab is Nb27Si60, with its lowest 45 atoms held, in a cell of 1.53 nm² by 25 Å, with a dipole correction. Its k-mesh is 2×2 shifted for structures and 3×3 shifted for energies, which are extrapolated from a Gaussian smearing of 0.2 eV. Each energy had a search for lower electronic states. rev-vdW-DF2's also tested for a magnet, and the other methods have spin only where it found one. Wavenumbers are with the slab held still, so by the reduced mass the stretch of a bond to one of its atoms is too low, by up to about half where that atom is much the lighter. Reactants and products are each at their lowest found, and apart, from runs that aren't among those timed here. Atoms count as bonded within 1.22 times the sum of their covalent radii plus 0.1 Å, and hollows of different stacking aren't told apart.", "search": "The learned potential PET-MAD began 18 scans and 40 guesses with the bonds half made, and refined the lowest, which it also tried at 24 other places. Another learned potential climbed from 32 copies of the lowest tops. DFT tried 3 of the lowest paths, and a lower one may exist. Moves between sites and conformers are taken to be faster than the step. One calculator jumped between all these structures, which is the likely cause of any warning on its trajectory's energy.", "known_errors": ["Against 15 barriers of small molecules on Ru, Rh, Ir and NiAl, derived from measurements (three are those of functionals that match molecular beams, one of them RPBE), the mean absolute error was 0.41 eV (46% of the mean size) in rev-vdW-DF2, 0.50 (55%) in r²SCAN+rVV10, 0.35 (39%) in optB88-vdW and 0.16 (18%) in RPBE. On average rev-vdW-DF2 put the 7 from the gas 0.56 eV (77%) too low, the 5 splittings on the surface 0.29 eV (31%) too low and the 3 recombinations 0.28 eV (22%) too high. In rev-vdW-DF2, 29 differences between them of over 0.2 eV (0.87 on average) were 58% off, and 86% had the right sign. So rev-vdW-DF2 missed our pass mark (0.2 eV and 25%, with differences under 50% off and 85% right in sign). RPBE met it. Trends between faces are barely tested. No measured case had a halogen, a precursor or a large ligand, or was on Mo or a silicide.", "In all 26 whole reactions that were checked against tabulated enthalpies (of metal halides, carbonyls and RuO₄), all four methods put the way from the gaseous precursor to the film too far uphill, by a mean 1.6 to 1.9 eV a molecule (47% to 57% of the mean size). Their spread doesn't show this error, and how it's shared among the steps is unknown.", "A random 162 steps were searched again on PET-MAD alone, about three times as hard and from another seed. In rev-vdW-DF2 its top was over 0.1 eV lower (about 14% of a typical barrier) in 24, and that much higher in 11. Only 10 of the lower ones were converged saddles that lead to the products, and those were at most 0.5 eV lower.", "As a test of the program alone, VASP made r²SCAN+rVV10 single points on the same structures for 1099 steps of smaller fragments without spin. Its barriers differed from our DFT code's by a mean 0.004 eV (0.6% of their mean size), and by at most 0.03."], "outcome": "The top is a saddle that was converged on DFT's forces, with a negative curvature along its mode. DFT relaxations from its two sides gave the structures before and after it. Those could stop at 0.05 eV/Å, so either may be a shelf and no true minimum.", "top_above_the_reactants_eV": {"rev-vdW-DF2": 0.28, "r²SCAN+rVV10": 0.31, "optB88-vdW": 0.3, "RPBE": 0.34, "range": "0.06 eV, 20% of their mean size (0.03 eV without RPBE)"}, "reaction_energy_eV": {"rev-vdW-DF2": -0.01, "r²SCAN+rVV10": -0.03, "optB88-vdW": 0.02, "RPBE": -0.01, "range": "0.05 eV, of values near zero (0.05 eV without RPBE)", "signs": "too near zero to tell"}, "rates": {"about": "By transition-state theory, at kT/h over the highest in free energy of the top and the two sides, with no tunnelling, diffusion or count of equivalent paths. Where two fragments meet, a constant is per site, and is to be multiplied by both coverages. The adsorbate's atoms vibrate harmonically on a rigid slab, with imaginary modes and those under 50 cm⁻¹ raised to that, which understates the entropy of what is loosely bound.", "°C": [200, 300, 400], "forward": {"rev-vdW-DF2_zero_point_change_to_the_top_eV": -0.02, "rev-vdW-DF2_prefactor_over_the_top_at_300_°C_per_s": "2.1e+12", "log10_rate_constant_per_s": {"rev-vdW-DF2": [9.5, 10.0, 10.4], "r²SCAN+rVV10": [9.2, 9.8, 10.2], "optB88-vdW": [9.3, 9.8, 10.2], "RPBE": [8.9, 9.5, 9.9], "range": [0.6, 0.5, 0.5], "range_without_RPBE": [0.3, 0.2, 0.2]}}, "backward": {"rev-vdW-DF2_zero_point_change_to_the_top_eV": -0.01, "rev-vdW-DF2_prefactor_over_the_top_at_300_°C_per_s": "1.6e+12", "log10_rate_constant_per_s": {"rev-vdW-DF2": [9.2, 9.7, 10.1], "r²SCAN+rVV10": [8.7, 9.3, 9.8], "optB88-vdW": [9.2, 9.8, 10.1], "RPBE": [8.5, 9.1, 9.6], "range": [0.7, 0.7, 0.5], "range_without_RPBE": [0.5, 0.5, 0.3]}}}, "in_rev-vdW-DF2": {"apart": {"Nb(CO)3*": "Nb to 2 Nb and 5 Si", "Nb(CO)2*": "Nb to 2 Nb and 5 Si", "CO*": "C to 1 Nb"}, "along_the_path": {"before": {"eV_against_the_top_on_the_structures_mesh": -0.14, "parting_Nb1–C6_Å": 2.4, "bonded": "Nb to 2 Nb and 5 Si; C to 1 Nb"}, "top": {"eV_against_the_top_on_the_structures_mesh": 0.0, "parting_Nb1–C6_Å": 2.8, "bonded": "Nb to 2 Nb and 5 Si; C to 1 Nb"}, "after": {"eV_against_the_top_on_the_structures_mesh": -0.07, "parting_Nb1–C6_Å": 3.43, "bonded": "Nb to 2 Nb and 5 Si; C to 1 Nb"}}, "at_the_top": {"bonds_to_the_slab_Å": {"Nb1–Si(s)": [2.58, 2.69, 2.7, 2.73, 2.82], "Nb1–Nb(s)": [3.12, 3.36], "C6–Nb(s)": [2.1]}, "own_bonds_Å": {"Nb1–C2": 2.13, "C2–O3": 1.15, "Nb1–C4": 2.1, "C4–O5": 1.16, "Nb1–C6": 2.8, "C6–O7": 1.17}, "bader_charge_e": -0.03, "bader_charges_e": {"Nb1": 1.14, "C2": 0.78, "O3": -1.09, "C4": 0.73, "O5": -1.1, "C6": 0.63, "O7": -1.11}, "work_function_eV": {"clean": 4.98, "with_it": 5.11}, "d_band_centre_of_the_bonded_atoms_when_clean_eV": 0.64, "largest_move_of_a_slab_atom_Å": 0.4, "wavenumbers_cm-1": "75i 39 50 55 59 77 113 141 170 340 349 362 371 388 402 418 420 450 1852 1923 1971", "structure_Å": "Nb1 0.00 0.00 0.98; C2 -1.38 -0.58 2.50; O3 -2.11 -0.88 3.34; C4 1.44 -1.02 2.13; O5 2.22 -1.61 2.75; C6 0.45 2.73 1.45; O7 0.45 2.64 2.62; Si(s) -0.33 0.05 -1.58; Nb(s) 0.44 2.63 -0.64; Nb(s) -2.76 -0.89 -0.71; Si(s) 1.55 -1.50 -0.65; Si(s) 2.36 0.95 0.00; Si(s) -0.85 -2.50 0.00; Si(s) -2.00 1.54 0.06"}}, "run_times": ["a search for a fragment's poses with the learned potential PET-MAD (94 atoms): 960 s on 16 vCPUs (AMD EPYC).", "a search for a step's saddles with the learned potential PET-MAD (94 atoms): 1,546 s on 16 vCPUs (AMD EPYC).", "rev-vdW-DF2 search for a saddle and its ends in our DFT code, with the learned potential PET-MAD choosing the steps, 2 runs (94 atoms): 1,069 to 5,183 s each on 16 vCPUs (Intel Xeon).", "rev-vdW-DF2 relaxation of a slab in our DFT code (87 atoms): 33 s on 16 vCPUs (AMD EPYC).", "rev-vdW-DF2 single point on a slab in our DFT code, with a search for lower electronic states, 3 runs (87 to 94 atoms): 16 to 322 s each on 16 vCPUs (AMD EPYC, Intel Xeon).", "r²SCAN+rVV10 single point on a slab in our DFT code, with a search for lower electronic states, 2 runs (87 to 94 atoms): 89 to 162 s each on 16 vCPUs (AMD EPYC).", "optB88-vdW single point on a slab in our DFT code, with a search for lower electronic states, 2 runs (87 to 94 atoms): 48 to 168 s each on 16 vCPUs (AMD EPYC, Intel Xeon).", "RPBE single point on a slab in our DFT code, with a search for lower electronic states, 2 runs (87 to 94 atoms): 24 to 33 s each on 16 vCPUs (AMD EPYC).", "searches for saddles and their ends with a learned potential, and not DFT (94 atoms): 39 s on one shared H100.", "rev-vdW-DF2 force constants of an adsorbate by finite differences in our DFT code, 2 runs (94 atoms): 301 to 819 s each on 16 vCPUs (AMD EPYC, Intel Xeon)."]}